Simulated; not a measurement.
{"formula": "LuNb6Cl18", "space_group": "R-3", "property": "band gap", "method": {"name": "HSE06, without phonons or spin–orbit coupling", "program": "dft", "known_error": "We have no test on such magnets, and in our tests on 44 magnetic insulators of 3d metals HSE06 missed the measured gap by 0.7 eV on average."}, "notes": ["Whether the gap is direct is judged in the zone of the magnetic cell, which is twice as large as the crystal's primitive cell and folds its bands.", "The remaining notes are on the crystal's structure and ground state.", "r²SCAN+rVV10 can choose the wrong magnetic order, or give one to a crystal that really has none."], "structure": {"cell": {"a": 9.215, "c": 25.175}, "sites": [["Lu", "3a", 0, 0, 0], ["Nb", "18f", 0.0421, 0.202, 0.5479], ["Cl", "18f", 0.0338, 0.2452, 0.9411], ["Cl", "18f", 0.0484, 0.2341, 0.3892], ["Cl", "18f", 0.0533, 0.2462, 0.1674]], "relaxed_in": "r²SCAN+rVV10", "starting_structure": "a calculated one from the Materials Project"}, "values": {"band_gap_eV": 0.7, "gap_type": "indirect, but nearly direct", "least_direct_gap_eV": 0.73}, "ground_state": {"method": "r²SCAN+rVV10", "program": "dft", "energy_above_hull_meV_per_atom": 0, "band_gap_eV": 0.29, "magnetic_order": "antiferromagnetic", "kind_of_order_is_decided_in_this_method": false}, "notes_on_the_results": {"notes": ["The remaining notes are on the crystal's structure and ground state.", "The magnetic order is undecided, since the lowest states are too close to rank with confidence. Each spin is spread over several atoms or lies between them. The spin density's absolute value adds up to 1.15 μB per formula unit, and the moments within atomic spheres, without their signs, to 0.62. The state that counts as parallel spins has a net moment of 1.00 μB per formula unit.", "The gap depends on the order: in r²SCAN+rVV10 and on the same k-points, another state, with a net moment of 1.0 μB per formula unit, has a gap that is 0.06 eV narrower."]}, "run_times": {"this_property": ["HSE06 single point with band energies, 2 runs (50 atoms, 4 k-points, bands at 3 k-points, spin-polarised): 93 s to 2.0 min each on 32 vCPUs (Intel Xeon).", "PBEsol+U single point (50 atoms, 4 k-points, spin-polarised): 33 s on 4 vCPUs (Intel Xeon).", "HSE06 single point (50 atoms, 4 k-points, spin-polarised): 7.5 min on 32 vCPUs (Intel Xeon).", "Together these used 5.9 vCPU-hours."]}}